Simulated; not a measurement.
{"formula": "La2Rh5Ga2Sn", "space_group": "P4/mbm", "property": "Bader charges", "method": {"name": "r²SCAN, with Bader's analysis of the density", "program": "our DFT code", "known_error": "In our tests on over 100 crystals, our DFT code's and VASP's mean charges of an element differed by 0.01 e in the median, and by about 0.3 e at most, in perchlorates, where our DFT code's match a calculation with all the electrons."}, "notes": ["Sites are numbered by element in the order of the structure's list, and are given only where an element's atoms differ by 0.05 e or more.", "A Bader charge is not an oxidation state: in a salt it's usually smaller, and in an alloy it also counts how the atoms share the space.", "Our own script averages the atoms' charges, and gives any maximum of the density on a bond between two like atoms of a non-metal or metalloid to those atoms.", "Electrons between the atoms, as in an electride, count as an atom's unless the density has a maximum there.", "The values leave out spin–orbit coupling."], "values": {"mean_charges_e": {"La": 1.48, "Rh": -0.75, "Ga": 0.25, "Sn": 0.3}, "charges_of_unlike_sites_e": {"Rh1": -0.8, "Rh2": -0.74}, "mean_basin_volumes_Å3": {"La": 19.4, "Rh": 19.5, "Ga": 12.2, "Sn": 20.0}}, "structure": {"cell": {"a": 10.021, "c": 3.604}, "sites": [["La", "4g", 0.1767, 0.6767, 0], ["Rh", "2c", 0, 0.5, 0.5], ["Rh", "8j", 0.0677, 0.2113, 0.5], ["Ga", "4g", 0.3796, 0.8796, 0], ["Sn", "2a", 0, 0, 0]], "relaxed_in": "r²SCAN", "starting_structure": "a calculated one from the Alexandria database"}, "ground_state": {"method": "r²SCAN", "program": "our DFT code", "energy_above_hull_meV_per_atom": 52, "magnetic_order": "none"}, "run_times": {"this_property": ["Our DFT code, r²SCAN single point with Bader charges (20 atoms, 252 k-points): 40 s on 16 vCPUs (Intel Xeon)."]}}